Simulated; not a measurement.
{"formula": "Na2W2O7", "space_group": "Cmc2_1", "property": "electronic permittivity and Born charges", "method": {"name": "HSE06 perturbation theory, with the ions held, on the structure from r²SCAN", "program": "dft", "known_error": "In our tests of HSE06 on 19 crystals without moments, the electronic permittivity was typically 2% from the measured one, and at worst 35% too low."}, "notes": ["The indices and the reflectance, at normal incidence, hold well below the gap and above the vibrations, and the polarisability is by Clausius and Mossotti's relation. A single permittivity is a mean over directions, and the single index and the reflectance follow from the mean electronic permittivity. The principal indices are listed lowest first, and the birefringence is their spread.", "Tensors have x along a and y in the plane of a and b, and a Born tensor is that of the atom at its site's listed position, with a row for each direction of the field. An element's sites are numbered in the structure's order.", "The structure's stability wasn't tested in HSE06.", "The values leave out spin–orbit coupling.", "The remaining notes are on the crystal's structure and ground state.", "A real form can lie above another if it is made at high pressure or temperature. DFT can also misrank two forms, as r²SCAN puts rutile above anatase, and hcp Co above bcc.", "The gap in r²SCAN is typically 20 to 30% too narrow, by our tests."], "caution": "Some of these results are doubtful; see the notes after them.", "structure": {"cell": {"a": 3.797, "b": 26.664, "c": 5.458}, "sites": [["Na", "4a", 0, 0.0505, 0], ["Na", "4a", 0, 0.2149, 0.4523], ["W", "4a", 0, 0.3405, 0.478], ["W", "4a", 0, 0.4447, 1.0033], ["O", "4a", 0, 0.0476, 0.526], ["O", "4a", 0, 0.147, 1.0024], ["O", "4a", 0, 0.29, 0.6891], ["O", "4a", 0, 0.3064, 0.206], ["O", "4a", 0, 0.3915, 0.809], ["O", "4a", 0, 0.4101, 0.3057], ["O", "4a", 0, 0.4911, 0.7428]], "relaxed_in": "r²SCAN", "starting_structure": "a calculated one from the Materials Project"}, "values": {"electronic_permittivity": 4.02, "refractive_index": 2.01, "principal_refractive_indices": [1.894, 2.001, 2.115], "birefringence": 0.221, "reflectance_below_the_gap": 0.112, "electronic_polarisability_Å3_per_formula_unit": 16.5, "electronic_permittivity_tensor": [[4.47, 0, 0], [0, 3.59, 0], [0, 0, 4.0]], "born_charges_e": [{"site": "Na1", "mean": 1.05, "tensor": [[1.1, 0, 0], [0, 0.82, 0.02], [0, -0.2, 1.23]]}, {"site": "Na2", "mean": 1.33, "tensor": [[1.08, 0, 0], [0, 1.64, 0.14], [0, -0.1, 1.26]]}, {"site": "W1", "mean": 7.06, "tensor": [[8.85, 0, 0], [0, 5.95, -0.14], [0, -0.81, 6.38]]}, {"site": "W2", "mean": 7.99, "tensor": [[9.73, 0, 0], [0, 6.01, -1.01], [0, 0.41, 8.24]]}, {"site": "O1", "mean": -3.15, "tensor": [[-7.15, 0, 0], [0, -0.98, -0.1], [0, 0.13, -1.32]]}, {"site": "O2", "mean": -2.97, "tensor": [[-6.68, 0, 0], [0, -1.2, 0.07], [0, -0.05, -1.03]]}, {"site": "O3", "mean": -1.97, "tensor": [[-1.31, 0, 0], [0, -2.53, 1.11], [0, 1.18, -2.08]]}, {"site": "O4", "mean": -1.69, "tensor": [[-1.08, 0, 0], [0, -1.62, -0.91], [0, -0.92, -2.38]]}, {"site": "O5", "mean": -2.22, "tensor": [[-1.22, 0, 0], [0, -2.44, -1.49], [0, -2.07, -3.0]]}, {"site": "O6", "mean": -2.76, "tensor": [[-1.63, 0, 0], [0, -2.89, 1.92], [0, 1.92, -3.74]]}, {"site": "O7", "mean": -2.67, "tensor": [[-1.69, 0, 0], [0, -2.77, 1.79], [0, 2.23, -3.54]]}]}, "ground_state": {"method": "r²SCAN", "program": "dft", "energy_above_hull_meV_per_atom": 9, "magnetic_order": "none"}, "notes_on_the_results": {"notes": ["Those differ slightly, which adds to the error of any difference between the runs, and can by itself fail a check.", "The field's k-mesh was a little too coarse. So HSE06's response is corrected by two thirds of the change that r²SCAN shows from that mesh to a converged one, since HSE06's electronic permittivity changed by about that share in our tests. Uncorrected, the mean electronic permittivity is 3.99.", "The remaining notes are on the crystal's structure and ground state.", "The crystal lies 9 meV per atom above another structure of this formula, a measured one (COD 2106575) in space group Cmce."]}, "run_times": {"this_property": ["HSE06 single point (22 atoms, 20 k-points): 23 s on 16 vCPUs (AMD EPYC).", "HSE06 DFPT permittivity and Born charges with their ground state (22 atoms, 20 k-points): 15 min on 16 vCPUs (AMD EPYC).", "r²SCAN DFPT permittivity and Born charges with their ground state (22 atoms, 20 k-points): 80 s on 16 vCPUs (AMD EPYC).", "r²SCAN DFPT permittivity and Born charges with their ground state (22 atoms, 80 k-points, further k-points of its own for the field's response): 29 s on 16 vCPUs (AMD EPYC).", "Together these used 4.6 vCPU-hours."]}}